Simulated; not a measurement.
{"formula": "MoIrGa", "space_group": "I4mm", "property": "optical response and colour of a metal", "method": {"name": "r²SCAN", "program": "dft", "known_error": "In our tests on 21 metals, its reflectance near 633 nm missed the measured one by 4 percentage points in the median, but by 19 to 28 in copper, TiN and AuAl₂, and in an earlier test by 38 in VN."}, "notes": ["The spectrum is that of independent particles, without local fields or spin–orbit coupling. The free electrons' damping isn't calculated, but taken as 0.1 eV. The transitions between bands are smeared by 0.1 eV, and their lifetimes, which would smooth peaks and dips, are left out.", "A reflectance is a flat surface's at normal incidence, and the colour is that of its mirror reflection in daylight. They and ε are means over polarisations. The film is free-standing and has that mean ε, and the sunlight is AM1.5G. The sphere is far smaller than the wavelength, and a value for a range is a mean over photon energy. The dip is the lowest clear local minimum from 390 to 750 nm, and its place is only rough.", "The lowest plasmon is taken as the first energy at which ε₁ rises through zero with an ε₂ under 2, or under 5 if that zero is sharp. The strongest peak of energy loss can lie far higher. Over 8 eV ε₁ often grazes zero, so the plasmon can be many eV wide, and another zero could have counted. Its energy hasn't been tested against measurement."], "structure": {"cell": {"a": 2.844, "c": 10.765}, "sites": [["Mo", "2a", 0, 0, 0], ["Ir", "2a", 0, 0, 0.3333], ["Ga", "2a", 0, 0, 0.6733]], "relaxed_in": "r²SCAN", "starting_structure": "a calculated one from the Alexandria database"}, "values": {"unscreened_plasma_energy_of_free_electrons_eV": 4.2, "least_unscreened_plasma_energy_over_polarisations_eV": 3.25, "polarisation_of_plasmon_and_onset": "across c", "lowest_plasmon_eV": 16.97, "interband_onset_eV": null, "reflectance_percent": {"450 nm": 55, "550 nm": 53, "633 nm": 58, "650 nm": 58}, "permittivity_at_633_nm": {"ε1": 8.9, "ε2": 35}, "dip_in_reflectance": {"wavelength_nm": 540, "reflectance_percent": 52}, "interband_ε2": {"0.5 eV": 24, "0.75 eV": 24, "1 eV": 28, "1.25 eV": 30, "1.5 eV": 22, "2 eV": 32, "3 eV": 26, "5 eV": 12}, "colour_CIELAB": {"L*": 79, "a*": 3, "b*": -1, "C*": 3}, "sunlight_absorbed_by_an_opaque_piece_percent": 44, "daylight_through_a_10_nm_film_percent": 16, "width_of_hyperbolic_range_eV": 0.0, "absorption_of_a_small_sphere_in_water_um2_per_um3": {"400 to 700 nm": 7.8, "700 to 1350 nm": 3.4}, "mean_interband_ε2_from_800_to_2500_nm": 26}, "ground_state": {"method": "r²SCAN", "program": "dft", "energy_above_hull_meV_per_atom": 85, "magnetic_order": "none"}, "notes_on_the_results": {"notes": ["The free electrons' plasma energy is 4.20 eV (4.6 across c and 3.2 along c). The plasmon is given for light polarised across c, where the crystal conducts best. That polarisation's ε₁ first rises through zero at 0.79 eV, but with an ε₂ of 26 that is too damped to count as a plasmon. The lowest zero that is sharp, or has little loss, is the plasmon at 16.97 eV.", "Up to 8 eV, the mean ε₂ of the transitions between bands has local peaks of 34 at 1.2 eV, 37 at 1.9 eV and 29 at 3.4 eV. For light polarised across c, the ε₂ of the transitions between bands is already over 1 at 0.3 eV, the lowest energy that is looked at, so no onset is given. A clear window, in which it stays under 1 just above the plasmon, is looked for only where the plasmon lies under 5 eV.", "At 633 nm, by axis, ε is 7.3 + 43i across c and 12 + 20i along c. Depending on the polarisation, it reflects 63% across c and 49% along c, a contrast of 14 points.", "The absorption of a small sphere of it in water has no strong, clear peak between 0.5 and 5 eV, but rises to 42 μm² per μm³ by 5 eV. The sphere's plasmon needs ε₁ near −3.5 and a small ε₂.", "From 0.44 eV to 0.79 eV, ε₁ is negative for one polarisation and positive for another, and that is the widest of several such stretches. But to count as hyperbolic it has to be larger in size than ε₂ in both, and no such range is 0.05 eV wide. Within that stretch it comes nearest at 0.58 eV, where ε is −22 + 36i across c and 20 + 31i along c."]}, "run_times": {"this_property": ["r²SCAN single point with independent-particle optics (3 atoms, 1,600 k-points, 48 bands, k·p interpolation between the k-points): 41 s on 4 vCPUs (AMD EPYC)."]}}